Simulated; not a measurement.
{"material": "monolayer antimonene on Co(10-10)", "family": "contacts to monolayer semiconductors", "design": {"channel": "antimonene", "contact": "Co", "face": "(10-10)"}, "system": "monolayer antimonene on Co(10-10)", "channel": "antimonene", "contact": "Co", "contact_structure": "hcp", "contact_face": "(10-10)", "method": "One unstrained sheet on a slab of the contact, relaxed in r²SCAN+rVV10 by our DFT code, with 0.1 eV of Gaussian smearing, from a structure that the learned potential PET-MAD had chosen and relaxed. The free sheet's HSE06 band edges, with spin–orbit shifts from r²SCAN in VASP, are placed by the electrostatic potential at the sheet's innermost atoms. The values are the cells' weighted mean.", "check_against_measurements": {"summary": "Against published spectra of 18 monolayers on clean conductors (such as those of Bruix et al.), hole barriers were 0.20 eV off (root mean square, and 0.64 at worst), and the change from one channel to another 0.13 eV off, while three monolayer transistors' electron barriers (Xing et al. and Liu et al.) were 0.16 to 0.63 eV under the calculated ones. The change from one contact to another is much less sure: in those spectra it was 0.23 eV off, no better than predicting no change (0.20), and in devices, mostly of thicker flakes that were calculated as one sheet, it was 0.34 eV off against 0.42, a gain that rests on one laboratory's series, with only 5 of 14 large calculated changes measured at half their size or more. One more measured contact gave no result, as its relaxation didn't settle. A later comparison, with one spectrum each of MoSSe, WSSe, PtTe₂, phosphorene, arsenene and PbI₂ (such as that of Sakano et al.), was worse: their hole barriers were 0.38 eV off (0.73 for phosphorene), and a change of channel 0.41 eV, against 0.73 for predicting none. Beyond those, only the dichalcogenides of Mo and W, PtSe₂, InSe and GaSe were compared. The other properties, the metallic compounds and most of the other contacts weren't.", "properties": {"electron barrier": {"bar": "missed, with an error of 0.23 eV in a change of contact in spectra, against 0.20 for predicting no change, though it met the bar in devices and, over all the spectra, for a change of channel", "least_change_taken_as_resolved": "0.45 eV"}, "hole barrier": {"bar": "missed, with an error of 0.23 eV in a change of contact in spectra, against 0.20 for predicting no change, though it met the bar in devices and, over all the spectra, for a change of channel", "least_change_taken_as_resolved": "0.45 eV"}}, "failed": {"a barrier's change between two contacts, against spectra": "an error in a change of 0.23 eV, against a bar of 0.40 and 0.20 for predicting no change, though it beat that against devices"}}, "limits": "This is an ideal, clean and static contact to an undoped sheet, unlike a metal that is evaporated straight onto one. The free sheet's edges are moved rigidly, which leaves out the contact's screening of the gap and the mixing of their states. Barriers read from transistors can be far lower. Only pure Fe, Co and Ni have spin, and no charge density wave is looked for, though a contact's free top layer can relax into one. The sheet can shift one thin slab's work function by up to about 0.3 eV.", "caution": "Some of these results are doubtful; see the notes after them.", "definitions": "The electron barrier is the sheet's conduction edge less the Fermi level, and the hole barrier the Fermi level less its valence edge. The spacing is between the two facing planes of atoms. The work of separation parts the two without letting either relax.", "free_sheet": {"structure": "buckled honeycomb", "lattice_A": [4.071, 4.071], "ionisation_energy_eV": 4.9, "electron_affinity_eV": 3.431}, "values": {"electron_barrier_eV": 1.004, "hole_barrier_eV": 0.465, "work_function_of_slab_underside_eV": 4.806, "vacuum_level_change_on_adding_sheet_eV": -0.434, "rigid_work_of_separation_J_per_m2": 3.105, "spacing_between_outer_planes_A": 1.822}, "cells": [{"contact_thickness": "8 planes", "contact_strains": [0.0127, -0.0053], "area_A2": 129.15, "weight": 0.5, "values": {"electron_barrier_eV": 1.013, "hole_barrier_eV": 0.456, "work_function_of_slab_underside_eV": 4.814, "vacuum_level_change_on_adding_sheet_eV": -0.439, "rigid_work_of_separation_J_per_m2": 3.114, "spacing_between_outer_planes_A": 1.836}, "largest_force_eV_per_A": 0.037, "structure_from_learned_potential": {"cell_A": [[-2.035, 10.576, 0.0], [-12.212, 0.0, 0.0], [0.0, 0.0, 26.072]], "symbols": ["Sb", "Sb", "Sb", "Sb", "Sb", "Sb", "Sb", "Sb", "Sb", "Sb", "Sb", "Sb", "Sb", "Sb", "Sb", "Sb", "Sb", "Sb", "Co", "Co", "Co", "Co", "Co", "Co", "Co", "Co", "Co", "Co", "Co", "Co", "Co", "Co", "Co", "Co", "Co", "Co", "Co", "Co", "Co", "Co", "Co", "Co", "Co", "Co", "Co", "Co", "Co", "Co", "Co", "Co", "Co", "Co", "Co", "Co", "Co", "Co", "Co", "Co", "Co", "Co", "Co", "Co", "Co", "Co", "Co", "Co", "Co", "Co", "Co", "Co", "Co", "Co", "Co", "Co", "Co", "Co", "Co", "Co", "Co", "Co", "Co", "Co", "Co", "Co", "Co", "Co", "Co", "Co", "Co", "Co", "Co", "Co", "Co", "Co", "Co", "Co", "Co", "Co", "Co", "Co", "Co", "Co", "Co", "Co", "Co", "Co", "Co", "Co", "Co", "Co", "Co", "Co", "Co", "Co", "Co", "Co", "Co", "Co", "Co", "Co", "Co", "Co"], "positions_A": [[-16.95, 6.277, 15.272], [-14.091, 5.619, 18.068], [-20.729, 8.175, 15.313], [-18.68, 10.331, 15.989], [-20.044, 13.351, 15.326], [-17.269, 13.658, 18.559], [-13.453, 5.054, 15.196], [-10.551, 5.909, 15.909], [-15.913, 9.251, 15.403], [-13.486, 9.108, 17.957], [-16.828, 12.74, 15.63], [-14.624, 14.118, 19.072], [-9.547, 2.9, 15.295], [-7.545, 5.34, 15.924], [-12.523, 8.426, 15.25], [-9.818, 10.877, 15.97], [-14.085, 11.79, 15.992], [-11.897, 11.374, 18.08], [-10.362, 9.743, 13.814], [-6.451, 9.006, 13.768], [-2.4, 8.092, 13.684], [-10.742, 7.284, 13.777], [-6.904, 6.525, 13.768], [-3.002, 5.701, 13.616], [-11.282, 4.838, 13.751], [-7.374, 4.069, 13.735], [-3.511, 3.294, 13.672], [-11.677, 2.394, 13.737], [-7.83, 1.609, 13.799], [-3.957, 0.862, 13.78], [0.017, -0.023, 13.789], [-8.158, 10.587, 13.074], [-4.252, 9.789, 13.041], [-12.496, 8.977, 12.955], [-8.615, 8.144, 12.94], [-4.705, 7.379, 13.048], [-12.952, 6.49, 13.108], [-9.071, 5.674, 13.088], [-5.199, 4.891, 13.083], [-1.249, 3.994, 13.001], [-9.552, 3.259, 12.938], [-5.653, 2.426, 12.972], [-1.713, 1.612, 13.113], [-10.011, 0.8, 13.08], [-8.063, 0.407, 11.653], [-6.184, 10.169, 11.653], [-2.27, 9.356, 11.653], [-10.568, 8.542, 11.653], [-6.654, 7.728, 11.653], [-2.74, 6.915, 11.653], [-11.038, 6.101, 11.653], [-7.124, 5.288, 11.653], [-3.21, 4.474, 11.653], [-11.507, 3.661, 11.653], [-7.593, 2.847, 11.653], [-3.679, 2.034, 11.653], [-11.977, 1.22, 11.653], [-5.871, 1.22, 10.992], [-1.957, 0.407, 10.992], [-12.29, 10.169, 10.992], [-8.376, 9.356, 10.992], [-4.462, 8.542, 10.992], [-12.76, 7.728, 10.992], [-8.846, 6.915, 10.992], [-4.932, 6.101, 10.992], [-1.018, 5.288, 10.992], [-9.316, 4.474, 10.992], [-5.401, 3.661, 10.992], [-1.487, 2.847, 10.992], [-9.785, 2.034, 10.992], [-7.828, 1.627, 9.584], [-3.914, 0.814, 9.584], [-2.035, 10.576, 9.584], [-10.333, 9.762, 9.584], [-6.419, 8.949, 9.584], [-2.505, 8.135, 9.584], [-10.803, 7.322, 9.584], [-6.889, 6.508, 9.584], [-2.975, 5.695, 9.584], [-11.272, 4.881, 9.584], [-7.358, 4.068, 9.584], [-3.444, 3.254, 9.584], [-11.742, 2.441, 9.584], [-5.636, 2.441, 8.95], [-1.722, 1.627, 8.95], [-10.02, 0.814, 8.95], [-8.141, 10.576, 8.95], [-4.227, 9.762, 8.95], [-12.525, 8.949, 8.95], [-8.611, 8.135, 8.95], [-4.697, 7.322, 8.95], [-12.995, 6.508, 8.95], [-9.081, 5.695, 8.95], [-5.167, 4.881, 8.95], [-1.252, 4.068, 8.95], [-9.55, 3.254, 8.95], [-7.593, 2.847, 7.508], [-3.679, 2.034, 7.508], [-11.977, 1.22, 7.508], [-8.063, 0.407, 7.508], [-6.184, 10.169, 7.508], [-2.27, 9.356, 7.508], [-10.568, 8.542, 7.508], [-6.654, 7.728, 7.508], [-2.74, 6.915, 7.508], [-11.038, 6.101, 7.508], [-7.124, 5.288, 7.508], [-3.21, 4.474, 7.508], [-11.507, 3.661, 7.508], [-5.401, 3.661, 7.0], [-1.487, 2.847, 7.0], [-9.785, 2.034, 7.0], [-5.871, 1.22, 7.0], [-1.957, 0.407, 7.0], [-12.29, 10.169, 7.0], [-8.376, 9.356, 7.0], [-4.462, 8.542, 7.0], [-12.76, 7.728, 7.0], [-8.846, 6.915, 7.0], [-4.932, 6.101, 7.0], [-1.018, 5.288, 7.0], [-9.316, 4.474, 7.0]]}, "structure_after_dft": {"cell_A": [[-2.035, 10.576, 0.0], [-12.212, 0.0, 0.0], [0.0, 0.0, 26.072]], "symbols": ["Sb", "Sb", "Sb", "Sb", "Sb", "Sb", "Sb", "Sb", "Sb", "Sb", "Sb", "Sb", "Sb", "Sb", "Sb", "Sb", "Sb", "Sb", "Co", "Co", "Co", "Co", "Co", "Co", "Co", "Co", "Co", "Co", "Co", "Co", "Co", "Co", "Co", "Co", "Co", "Co", "Co", "Co", "Co", "Co", "Co", "Co", "Co", "Co", "Co", "Co", "Co", "Co", "Co", "Co", "Co", "Co", "Co", "Co", "Co", "Co", "Co", "Co", "Co", "Co", "Co", "Co", "Co", "Co", "Co", "Co", "Co", "Co", "Co", "Co", "Co", "Co", "Co", "Co", "Co", "Co", "Co", "Co", "Co", "Co", "Co", "Co", "Co", "Co", "Co", "Co", "Co", "Co", "Co", "Co", "Co", "Co", "Co", "Co", "Co", "Co", "Co", "Co", "Co", "Co", "Co", "Co", "Co", "Co", "Co", "Co", "Co", "Co", "Co", "Co", "Co", "Co", "Co", "Co", "Co", "Co", "Co", "Co", "Co", "Co", "Co", "Co"], "positions_A": [[-16.755, 6.548, 15.498], [-14.053, 5.049, 18.443], [-20.773, 8.046, 15.537], [-18.425, 10.041, 16.176], [-20.062, 13.331, 15.537], [-17.553, 13.259, 18.81], [-13.547, 4.776, 15.453], [-10.724, 5.93, 16.147], [-15.54, 9.321, 16.061], [-13.292, 8.647, 18.059], [-17.067, 12.646, 15.95], [-14.773, 13.271, 19.135], [-9.511, 3.221, 15.52], [-7.309, 5.312, 16.156], [-12.555, 8.255, 15.351], [-9.777, 10.888, 16.129], [-14.154, 12.069, 16.217], [-12.018, 11.158, 17.988], [-10.381, 9.732, 13.874], [-6.428, 8.922, 13.852], [-2.532, 8.12, 13.866], [-10.7, 7.286, 13.855], [-6.85, 6.531, 13.87], [-2.954, 5.682, 13.755], [-11.257, 4.836, 13.842], [-7.394, 4.073, 13.831], [-3.48, 3.273, 13.8], [-11.714, 2.445, 13.845], [-7.837, 1.645, 13.876], [-3.926, 0.806, 13.845], [0.004, -0.009, 13.867], [-8.161, 10.565, 13.097], [-4.229, 9.774, 13.108], [-12.517, 9.064, 13.015], [-8.605, 8.152, 13.018], [-4.713, 7.36, 13.048], [-12.986, 6.544, 13.124], [-9.064, 5.696, 13.105], [-5.178, 4.872, 13.116], [-1.229, 4.007, 13.017], [-9.544, 3.263, 13.003], [-5.646, 2.406, 13.034], [-1.729, 1.609, 13.098], [-9.999, 0.854, 13.09], [-8.063, 0.407, 11.699], [-6.184, 10.169, 11.699], [-2.27, 9.356, 11.699], [-10.568, 8.542, 11.699], [-6.654, 7.728, 11.699], [-2.74, 6.915, 11.699], [-11.038, 6.101, 11.699], [-7.124, 5.288, 11.699], [-3.21, 4.474, 11.699], [-11.507, 3.661, 11.699], [-7.593, 2.847, 11.699], [-3.679, 2.034, 11.699], [-11.977, 1.22, 11.699], [-5.871, 1.22, 10.978], [-1.957, 0.407, 10.978], [-12.29, 10.169, 10.978], [-8.376, 9.356, 10.978], [-4.462, 8.542, 10.978], [-12.76, 7.728, 10.978], [-8.846, 6.915, 10.978], [-4.932, 6.101, 10.978], [-1.018, 5.288, 10.978], [-9.316, 4.474, 10.978], [-5.401, 3.661, 10.978], [-1.487, 2.847, 10.978], [-9.785, 2.034, 10.978], [-7.828, 1.627, 9.551], [-3.914, 0.814, 9.551], [-2.035, 10.576, 9.551], [-10.333, 9.762, 9.551], [-6.419, 8.949, 9.551], [-2.505, 8.135, 9.551], [-10.803, 7.322, 9.551], [-6.889, 6.508, 9.551], [-2.975, 5.695, 9.551], [-11.272, 4.881, 9.551], [-7.358, 4.068, 9.551], [-3.444, 3.254, 9.551], [-11.742, 2.441, 9.551], [-5.636, 2.441, 8.841], [-1.722, 1.627, 8.841], [-10.02, 0.814, 8.841], [-8.141, 10.576, 8.841], [-4.227, 9.762, 8.841], [-12.525, 8.949, 8.841], [-8.611, 8.135, 8.841], [-4.697, 7.322, 8.841], [-12.995, 6.508, 8.841], [-9.081, 5.695, 8.841], [-5.167, 4.881, 8.841], [-1.252, 4.068, 8.841], [-9.55, 3.254, 8.841], [-7.593, 2.847, 7.411], [-3.679, 2.034, 7.411], [-11.977, 1.22, 7.411], [-8.063, 0.407, 7.411], [-6.184, 10.169, 7.411], [-2.27, 9.356, 7.411], [-10.568, 8.542, 7.411], [-6.654, 7.728, 7.411], [-2.74, 6.915, 7.411], [-11.038, 6.101, 7.411], [-7.124, 5.288, 7.411], [-3.21, 4.474, 7.411], [-11.507, 3.661, 7.411], [-5.401, 3.661, 6.802], [-1.487, 2.847, 6.802], [-9.785, 2.034, 6.802], [-5.871, 1.22, 6.802], [-1.957, 0.407, 6.802], [-12.29, 10.169, 6.802], [-8.376, 9.356, 6.802], [-4.462, 8.542, 6.802], [-12.76, 7.728, 6.802], [-8.846, 6.915, 6.802], [-4.932, 6.101, 6.802], [-1.018, 5.288, 6.802], [-9.316, 4.474, 6.802]]}}, {"contact_thickness": "10 planes", "contact_strains": [0.0127, -0.0053], "area_A2": 129.15, "weight": 0.5, "values": {"electron_barrier_eV": 0.994, "hole_barrier_eV": 0.475, "work_function_of_slab_underside_eV": 4.797, "vacuum_level_change_on_adding_sheet_eV": -0.428, "rigid_work_of_separation_J_per_m2": 3.097, "spacing_between_outer_planes_A": 1.807}, "largest_force_eV_per_A": 0.114, "structure_from_learned_potential": {"cell_A": [[-2.035, 10.576, 0.0], [-12.212, 0.0, 0.0], [0.0, 0.0, 28.102]], "symbols": ["Sb", "Sb", "Sb", "Sb", "Sb", "Sb", "Sb", "Sb", "Sb", "Sb", "Sb", "Sb", "Sb", "Sb", "Sb", "Sb", "Sb", "Sb", "Co", "Co", "Co", "Co", "Co", "Co", "Co", "Co", "Co", "Co", "Co", "Co", "Co", "Co", "Co", "Co", "Co", "Co", "Co", "Co", "Co", "Co", "Co", "Co", "Co", "Co", "Co", "Co", "Co", "Co", "Co", "Co", "Co", "Co", "Co", "Co", "Co", "Co", "Co", "Co", "Co", "Co", "Co", "Co", "Co", "Co", "Co", "Co", "Co", "Co", "Co", "Co", "Co", "Co", "Co", "Co", "Co", "Co", "Co", "Co", "Co", "Co", "Co", "Co", "Co", "Co", "Co", "Co", "Co", "Co", "Co", "Co", "Co", "Co", "Co", "Co", "Co", "Co", "Co", "Co", "Co", "Co", "Co", "Co", "Co", "Co", "Co", "Co", "Co", "Co", "Co", "Co", "Co", "Co", "Co", "Co", "Co", "Co", "Co", "Co", "Co", "Co", "Co", "Co", "Co", "Co", "Co", "Co", "Co", "Co", "Co", "Co", "Co", "Co", "Co", "Co", "Co", "Co", "Co", "Co", "Co", "Co", "Co", "Co", "Co", "Co", "Co", "Co", "Co", "Co"], "positions_A": [[-16.914, 6.295, 17.374], [-13.72, 5.914, 20.044], [-20.662, 8.17, 17.394], [-18.645, 10.372, 18.06], [-19.835, 13.522, 17.385], [-17.47, 14.334, 20.55], [-13.399, 5.034, 17.269], [-10.528, 5.992, 17.947], [-15.923, 9.195, 17.515], [-14.119, 9.561, 20.191], [-16.678, 12.725, 17.552], [-14.819, 14.057, 21.102], [-9.487, 3.041, 17.361], [-7.461, 5.308, 18.084], [-12.513, 8.521, 17.351], [-9.753, 10.91, 17.969], [-13.935, 11.786, 18.176], [-11.866, 11.22, 20.12], [-10.345, 9.742, 15.84], [-6.435, 8.998, 15.859], [-2.414, 8.107, 15.759], [-10.758, 7.31, 15.799], [-6.906, 6.519, 15.866], [-2.98, 5.696, 15.704], [-11.27, 4.849, 15.824], [-7.381, 4.06, 15.851], [-3.559, 3.289, 15.731], [-11.666, 2.389, 15.804], [-7.869, 1.62, 15.827], [-3.928, 0.84, 15.818], [0.038, -0.018, 15.899], [-8.147, 10.581, 15.143], [-4.233, 9.774, 15.124], [-12.501, 8.979, 15.004], [-8.607, 8.145, 15.016], [-4.705, 7.353, 15.115], [-12.963, 6.513, 15.163], [-9.078, 5.684, 15.165], [-5.204, 4.901, 15.152], [-1.255, 4.002, 15.055], [-9.548, 3.27, 14.991], [-5.68, 2.407, 15.037], [-1.699, 1.619, 15.144], [-10.016, 0.794, 15.128], [-8.063, 0.407, 13.733], [-6.184, 10.169, 13.733], [-2.27, 9.356, 13.733], [-10.568, 8.542, 13.733], [-6.654, 7.728, 13.733], [-2.74, 6.915, 13.733], [-11.038, 6.101, 13.733], [-7.124, 5.288, 13.733], [-3.21, 4.474, 13.733], [-11.507, 3.661, 13.733], [-7.593, 2.847, 13.733], [-3.679, 2.034, 13.733], [-11.977, 1.22, 13.733], [-5.871, 1.22, 13.059], [-1.957, 0.407, 13.059], [-12.29, 10.169, 13.059], [-8.376, 9.356, 13.059], [-4.462, 8.542, 13.059], [-12.76, 7.728, 13.059], [-8.846, 6.915, 13.059], [-4.932, 6.101, 13.059], [-1.018, 5.288, 13.059], [-9.316, 4.474, 13.059], [-5.401, 3.661, 13.059], [-1.487, 2.847, 13.059], [-9.785, 2.034, 13.059], [-7.828, 1.627, 11.651], [-3.914, 0.814, 11.651], [-2.035, 10.576, 11.651], [-10.333, 9.762, 11.651], [-6.419, 8.949, 11.651], [-2.505, 8.135, 11.651], [-10.803, 7.322, 11.651], [-6.889, 6.508, 11.651], [-2.975, 5.695, 11.651], [-11.272, 4.881, 11.651], [-7.358, 4.068, 11.651], [-3.444, 3.254, 11.651], [-11.742, 2.441, 11.651], [-5.636, 2.441, 11.0], [-1.722, 1.627, 11.0], [-10.02, 0.814, 11.0], [-8.141, 10.576, 11.0], [-4.227, 9.762, 11.0], [-12.525, 8.949, 11.0], [-8.611, 8.135, 11.0], [-4.697, 7.322, 11.0], [-12.995, 6.508, 11.0], [-9.081, 5.695, 11.0], [-5.167, 4.881, 11.0], [-1.252, 4.068, 11.0], [-9.55, 3.254, 11.0], [-7.593, 2.847, 9.584], [-3.679, 2.034, 9.584], [-11.977, 1.22, 9.584], [-8.063, 0.407, 9.584], [-6.184, 10.169, 9.584], [-2.27, 9.356, 9.584], [-10.568, 8.542, 9.584], [-6.654, 7.728, 9.584], [-2.74, 6.915, 9.584], [-11.038, 6.101, 9.584], [-7.124, 5.288, 9.584], [-3.21, 4.474, 9.584], [-11.507, 3.661, 9.584], [-5.401, 3.661, 8.949], [-1.487, 2.847, 8.949], [-9.785, 2.034, 8.949], [-5.871, 1.22, 8.949], [-1.957, 0.407, 8.949], [-12.29, 10.169, 8.949], [-8.376, 9.356, 8.949], [-4.462, 8.542, 8.949], [-12.76, 7.728, 8.949], [-8.846, 6.915, 8.949], [-4.932, 6.101, 8.949], [-1.018, 5.288, 8.949], [-9.316, 4.474, 8.949], [-7.358, 4.068, 7.508], [-3.444, 3.254, 7.508], [-11.742, 2.441, 7.508], [-7.828, 1.627, 7.508], [-3.914, 0.814, 7.508], [-2.035, 10.576, 7.508], [-10.333, 9.762, 7.508], [-6.419, 8.949, 7.508], [-2.505, 8.135, 7.508], [-10.803, 7.322, 7.508], [-6.889, 6.508, 7.508], [-2.975, 5.695, 7.508], [-11.272, 4.881, 7.508], [-5.167, 4.881, 7.0], [-1.252, 4.068, 7.0], [-9.55, 3.254, 7.0], [-5.636, 2.441, 7.0], [-1.722, 1.627, 7.0], [-10.02, 0.814, 7.0], [-8.141, 10.576, 7.0], [-4.227, 9.762, 7.0], [-12.525, 8.949, 7.0], [-8.611, 8.135, 7.0], [-4.697, 7.322, 7.0], [-12.995, 6.508, 7.0], [-9.081, 5.695, 7.0]]}, "structure_after_dft": {"cell_A": [[-2.035, 10.576, 0.0], [-12.212, 0.0, 0.0], [0.0, 0.0, 28.102]], "symbols": ["Sb", "Sb", "Sb", "Sb", "Sb", "Sb", "Sb", "Sb", "Sb", "Sb", "Sb", "Sb", "Sb", "Sb", "Sb", "Sb", "Sb", "Sb", "Co", "Co", "Co", "Co", "Co", "Co", "Co", "Co", "Co", "Co", "Co", "Co", "Co", "Co", "Co", "Co", "Co", "Co", "Co", "Co", "Co", "Co", "Co", "Co", "Co", "Co", "Co", "Co", "Co", "Co", "Co", "Co", "Co", "Co", "Co", "Co", "Co", "Co", "Co", "Co", "Co", "Co", "Co", "Co", "Co", "Co", "Co", "Co", "Co", "Co", "Co", "Co", "Co", "Co", "Co", "Co", "Co", "Co", "Co", "Co", "Co", "Co", "Co", "Co", "Co", "Co", "Co", "Co", "Co", "Co", "Co", "Co", "Co", "Co", "Co", "Co", "Co", "Co", "Co", "Co", "Co", "Co", "Co", "Co", "Co", "Co", "Co", "Co", "Co", "Co", "Co", "Co", "Co", "Co", "Co", "Co", "Co", "Co", "Co", "Co", "Co", "Co", "Co", "Co", "Co", "Co", "Co", "Co", "Co", "Co", "Co", "Co", "Co", "Co", "Co", "Co", "Co", "Co", "Co", "Co", "Co", "Co", "Co", "Co", "Co", "Co", "Co", "Co", "Co", "Co"], "positions_A": [[-16.784, 6.128, 17.626], [-14.059, 5.024, 20.526], [-20.774, 7.916, 17.634], [-18.918, 10.205, 18.323], [-20.013, 13.314, 17.62], [-17.628, 13.265, 20.72], [-13.537, 4.624, 17.578], [-10.954, 6.063, 18.279], [-16.294, 8.992, 17.631], [-13.351, 9.58, 20.067], [-16.829, 12.442, 17.942], [-14.873, 13.198, 21.293], [-9.5, 3.37, 17.588], [-7.313, 5.29, 18.302], [-12.691, 8.364, 17.543], [-9.711, 10.906, 18.133], [-13.96, 11.979, 18.636], [-11.441, 11.683, 20.256], [-10.399, 9.744, 15.952], [-6.42, 8.969, 15.986], [-2.426, 8.099, 15.885], [-10.732, 7.314, 15.959], [-6.875, 6.509, 15.968], [-2.884, 5.659, 15.847], [-11.274, 4.838, 15.986], [-7.411, 4.082, 15.935], [-3.497, 3.275, 15.928], [-11.712, 2.414, 16.007], [-7.87, 1.675, 15.952], [-4.024, 0.85, 15.978], [-0.019, -0.003, 15.942], [-8.165, 10.557, 15.195], [-4.216, 9.777, 15.171], [-12.499, 9.02, 15.126], [-8.605, 8.145, 15.126], [-4.698, 7.354, 15.232], [-12.954, 6.503, 15.191], [-9.091, 5.69, 15.212], [-5.176, 4.88, 15.216], [-1.217, 3.967, 15.11], [-9.574, 3.239, 15.094], [-5.658, 2.429, 15.12], [-1.74, 1.588, 15.212], [-10.009, 0.822, 15.191], [-8.063, 0.407, 13.803], [-6.184, 10.169, 13.803], [-2.27, 9.356, 13.803], [-10.568, 8.542, 13.803], [-6.654, 7.728, 13.803], [-2.74, 6.915, 13.803], [-11.038, 6.101, 13.803], [-7.124, 5.288, 13.803], [-3.21, 4.474, 13.803], [-11.507, 3.661, 13.803], [-7.593, 2.847, 13.803], [-3.679, 2.034, 13.803], [-11.977, 1.22, 13.803], [-5.871, 1.22, 13.07], [-1.957, 0.407, 13.07], [-12.29, 10.169, 13.07], [-8.376, 9.356, 13.07], [-4.462, 8.542, 13.07], [-12.76, 7.728, 13.07], [-8.846, 6.915, 13.07], [-4.932, 6.101, 13.07], [-1.018, 5.288, 13.07], [-9.316, 4.474, 13.07], [-5.401, 3.661, 13.07], [-1.487, 2.847, 13.07], [-9.785, 2.034, 13.07], [-7.828, 1.627, 11.658], [-3.914, 0.814, 11.658], [-2.035, 10.576, 11.658], [-10.333, 9.762, 11.658], [-6.419, 8.949, 11.658], [-2.505, 8.135, 11.658], [-10.803, 7.322, 11.658], [-6.889, 6.508, 11.658], [-2.975, 5.695, 11.658], [-11.272, 4.881, 11.658], [-7.358, 4.068, 11.658], [-3.444, 3.254, 11.658], [-11.742, 2.441, 11.658], [-5.636, 2.441, 10.95], [-1.722, 1.627, 10.95], [-10.02, 0.814, 10.95], [-8.141, 10.576, 10.95], [-4.227, 9.762, 10.95], [-12.525, 8.949, 10.95], [-8.611, 8.135, 10.95], [-4.697, 7.322, 10.95], [-12.995, 6.508, 10.95], [-9.081, 5.695, 10.95], [-5.167, 4.881, 10.95], [-1.252, 4.068, 10.95], [-9.55, 3.254, 10.95], [-7.593, 2.847, 9.514], [-3.679, 2.034, 9.514], [-11.977, 1.22, 9.514], [-8.063, 0.407, 9.514], [-6.184, 10.169, 9.514], [-2.27, 9.356, 9.514], [-10.568, 8.542, 9.514], [-6.654, 7.728, 9.514], [-2.74, 6.915, 9.514], [-11.038, 6.101, 9.514], [-7.124, 5.288, 9.514], [-3.21, 4.474, 9.514], [-11.507, 3.661, 9.514], [-5.401, 3.661, 8.812], [-1.487, 2.847, 8.812], [-9.785, 2.034, 8.812], [-5.871, 1.22, 8.812], [-1.957, 0.407, 8.812], [-12.29, 10.169, 8.812], [-8.376, 9.356, 8.812], [-4.462, 8.542, 8.812], [-12.76, 7.728, 8.812], [-8.846, 6.915, 8.812], [-4.932, 6.101, 8.812], [-1.018, 5.288, 8.812], [-9.316, 4.474, 8.812], [-7.358, 4.068, 7.382], [-3.444, 3.254, 7.382], [-11.742, 2.441, 7.382], [-7.828, 1.627, 7.382], [-3.914, 0.814, 7.382], [-2.035, 10.576, 7.382], [-10.333, 9.762, 7.382], [-6.419, 8.949, 7.382], [-2.505, 8.135, 7.382], [-10.803, 7.322, 7.382], [-6.889, 6.508, 7.382], [-2.975, 5.695, 7.382], [-11.272, 4.881, 7.382], [-5.167, 4.881, 6.773], [-1.252, 4.068, 6.773], [-9.55, 3.254, 6.773], [-5.636, 2.441, 6.773], [-1.722, 1.627, 6.773], [-10.02, 0.814, 6.773], [-8.141, 10.576, 6.773], [-4.227, 9.762, 6.773], [-12.525, 8.949, 6.773], [-8.611, 8.135, 6.773], [-4.697, 7.322, 6.773], [-12.995, 6.508, 6.773], [-9.081, 5.695, 6.773]]}}], "notes_on_the_results": {"notes": ["in the first cell, the atoms of the sheet's lowest plane lie from 1.51 to 2.37 Å over the contact's top plane, and the barriers are means over places that differ by up to 0.23 eV", "in the second cell, the atoms of the sheet's lowest plane lie from 1.59 to 2.69 Å over the contact's top plane, and the barriers are means over places that differ by up to 0.23 eV", "a bond in the sheet has changed by over 10%, so the barriers only say where the free sheet's edges would lie"]}, "run_times": ["starting structure from the learned potential PET-MAD, 2 runs (122 to 148 atoms): 134 to 180 s each on 16 vCPUs (AMD EPYC, Intel Xeon).", "r²SCAN+rVV10 relaxation in our DFT code, 5 runs (122 to 148 atoms): 2,447 to 6,324 s each on 60 vCPUs (AMD EPYC, Intel Xeon).", "r²SCAN+rVV10 single point in our DFT code, 2 runs (122 to 148 atoms): 2,796 to 5,090 s each on 60 vCPUs (Intel Xeon).", "r²SCAN+rVV10 single points on the whole and its two parts in our DFT code, 2 runs (122 to 148 atoms): 2,651 to 3,026 s each on 60 vCPUs (AMD EPYC, Intel Xeon)."]}